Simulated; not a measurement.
{"formula": "Y3AsS6", "space_group": "Cmc2_1", "property": "lattice thermal conductivity", "of": {"temperature_K": 300}, "method": {"name": "harmonic phonons by finite displacements in r²SCAN", "program": "Our DFT code for the forces and phonopy 4.13 for the interpolation, with our own scripts for the force constants and sums", "known_error": "In our tests of r²SCAN, 11 of 136 crystals with a measured structure had an imaginary mode, and in 7 crystals whose lowest mode was at 20i to 73i cm⁻¹, VASP's lay within 9 cm⁻¹ of it."}, "notes": ["Wavevectors q are in the reciprocal axes of the conventional cell. After ≡ comes the shortest equivalent one.", "The remaining notes are on the crystal's structure and ground state.", "The gap in r²SCAN is typically 20 to 30% too narrow, by our tests."], "values": {"conductivity_W_per_m_K": null}, "structure": {"cell": {"a": 10.547, "b": 13.107, "c": 6.911}, "sites": [["Y", "4a", 0, 0.0994, 0], ["Y", "8b", 0.1865, 0.3973, 0.0733], ["As", "4a", 0, 0.3207, 0.638], ["S", "4a", 0, 0.276, 0.2107], ["S", "4a", 0, 0.4753, 0.8196], ["S", "8b", 0.1628, 0.2396, 0.7875], ["S", "8b", 0.1643, 0.0242, 0.2846]], "relaxed_in": "r²SCAN", "starting_structure": "a calculated one from the Alexandria database"}, "ground_state": {"method": "r²SCAN", "program": "our DFT code", "energy_above_hull_meV_per_atom": 62, "magnetic_order": "none"}, "notes_on_the_results": {"notes": ["No conductivity was calculated, since the Boltzmann equation needs every phonon to be real.", "There are imaginary modes at 2 of the 6 wavevectors that were calculated. The lowest calculated mode is 31i cm⁻¹ at the zone-boundary point q = (1, 0, 0) ≡ (0, 1, 0). It has 43% of its kinetic energy on S, 41% on As and 17% on Y. So the crystal would distort at 0 K, unless zero-point motion prevents it. Heat can make such a structure stable, which harmonic phonons can't show."]}, "run_times": {"this_property": ["Our DFT code, r²SCAN single point (20 atoms, 64 k-points): 42 s on 4 vCPUs (Intel Xeon).", "Our DFT code, r²SCAN single point, 145 runs: from 8 s (20 atoms, 64 k-points) to 88 s (40 atoms, 32 k-points) on 16 vCPUs, summing to 74 min.", "Our DFT code, r²SCAN DFPT permittivity and Born charges with their ground state (20 atoms, 36 k-points, further k-points of its own for the field's response): 28 s on 16 vCPUs (AMD EPYC).", "phonopy, phonon spectrum and thermal properties from given force constants (20 atoms): 6 s on 4 vCPUs (Intel Xeon).", "phonopy, phonon density of states from given force constants (20 atoms): 2 s on 4 vCPUs (Intel Xeon).", "Together these used 20 vCPU-hours."]}}